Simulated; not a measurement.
{"formula": "Ta2MoS6", "space_group": "Cm", "property": "plasma frequency and Fermi velocity", "method": {"name": "r²SCAN+rVV10", "program": "The DFT code and BoltzTraP2 26.3.1", "known_error": "In our tests on 28 metals, its plasma frequencies missed the measured ones by 13% in the median and were mostly too high, most of all in the magnets Fe and FeSn, at 1.7 and 2.6 times the measured."}, "notes": ["BoltzTraP2 interpolated the bands from 900 irreducible k-points. The sums over the Fermi surface are at 300 K, without spin–orbit coupling, averaged over magnetic domains. The plasma frequency is Drude's, unscreened. All electrons are taken to have one mean free path λ, which isn't calculated. Correlations that make electrons heavier are left out.", "These are the figures of the magnetic order that is given, and can change much with that order."], "caution": "The crystal's structure or ground state is in some doubt; see the notes after the results.", "structure": {"cell": {"a": 5.684, "b": 9.848, "c": 6.395, "beta": 107.27}, "sites": [["Ta", "4b", 0, 0.1666, 0], ["Mo", "2a", 0.5004, 0, -0.0001], ["S", "2a", 0.0867, 0, 0.7462], ["S", "2a", 0.2558, 0, 0.2531], ["S", "4b", 0.0797, 0.3354, 0.7461], ["S", "4b", 0.2492, 0.3354, 0.2532]], "relaxed_in": "r²SCAN+rVV10", "starting_structure": "a calculated one from the Materials Project"}, "values": {"plasma_frequency_eV": 1.72, "rms_fermi_velocity_1e5_m_per_s": 2.26, "resistivity_times_mean_free_path_1e-16_ohm_m2": 39.8, "lowest_plasma_frequency_eV": 0.29, "highest_plasma_frequency_eV": 2.5, "resistivity_times_mean_free_path_along_best_axis_1e-16_ohm_m2": 18.8, "resistivity_times_mean_free_path_along_worst_axis_1e-16_ohm_m2": null}, "ground_state": {"method": "r²SCAN+rVV10", "program": "dft", "energy_above_hull_meV_per_atom": 15, "magnetic_order": "antiferromagnetic"}, "notes_on_the_results": {"notes": ["The plasma frequency is 2.50 eV along b, 1.58 along a and 0.29 normal to the ab plane, with a root mean square of 1.72. On their own k-mesh, these sums have 0.42 states per eV and atom at the Fermi level.", "The resistivity times λ is 18.8 × 10⁻¹⁶ Ω m² along b, 47.3 along a and 1100 normal to the ab plane, with a harmonic mean of 39.8. A product of over 999 isn't given as a value, since it is only rough, and the k-mesh's noise can make it far too low.", "The remaining notes are on the crystal's structure and ground state.", "Only some starts reach its moments, and DFT often gives such a metal moments that the real one lacks, so this one's may not be real."]}, "run_times": {"this_property": ["r²SCAN+rVV10 single point with band energies, 6 runs (18 atoms, 360 k-points, spin-polarised): from 79 s (bands at 114 k-points) to 3.6 min (bands at 320 k-points) on 16 vCPUs (AMD EPYC), summing to 18 min.", "BoltzTraP2, band interpolation and Boltzmann transport, 3 runs (18 atoms, 14 bands): from 3 s (114 irreducible k-points) to 5 s (900 irreducible k-points) on 4 vCPUs (AMD EPYC), summing to 11 s.", "Together these used 4.8 vCPU-hours."]}}